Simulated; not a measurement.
{"formula": "K2DyPuO6", "space_group": "Fm-3m", "property": "relaxed structure and formation energy", "method": {"name": "r²SCAN", "program": "our DFT code", "known_error": "On compounds of Pa to Cm in our tests, with or without rVV10, it missed over 50 measured formation enthalpies by 0.07 to 0.08 eV per atom and 147 volumes by 2.2% on average."}, "notes": ["A learned potential took the relaxation's first steps, and DFT finished it. No distortion of lower symmetry was looked for, except any that an order of spins or orbitals brings, so the crystal may be unstable against one.", "The values with spin–orbit coupling rest on a further run, with no atom moved and the spins started along c. All the others leave it out.", "The hull is built from a list of measured and predicted phases of these elements, in the same method. Most of those were relaxed by a learned potential and then loosely by DFT, which in a few left the potential's cell as it was.", "The density takes Pu's mass number as 244.", "Our list of phases has no other structure of this formula, so none was compared.", "Dy is calculated as trivalent, with its 4f electrons held in the core, so their moment and levels are left out. Its PAW file is pslibrary's, regenerated with an added f projector that was set by agreement with VASP.", "Holding 4f in the core leaves false steps in formation energy from one lanthanide to the next. In our tests against measurement, and relative to La₂O₃, the sesquioxides in plain r²SCAN are bound too weakly by 0.4 eV for each Pr, 0.25 for Nd and 0.1 for Sm, and too strongly by up to 0.1 for Tb to Er and 0.2 for Tm. Gd's and Lu's, with 4f in the valence, are 0.15 and 0.2 too weak on that scale. The steps are smaller in alloys. The energy above the hull mostly cancels these steps. A frozen 4f shell overstates the lanthanides' contraction. In our r²SCAN tests against measured cells, insulators' volumes were typically 2% too large with Pr or Nd and 1 to 2% too small with Dy to Tm, against 0.5% too large with Y, La or Lu.", "A partly filled 5f shell has several states in r²SCAN, and a calculation can end in one that is up to 0.1 eV per atom above the lowest, with another gap and another ranking of the magnetic orders.", "The moments on plutonium are the spins alone, without the orbital moment, which opposes the spin and is usually as large or larger. The real moments on plutonium, and their order, may be quite different, or they may vanish.", "Plutonium has no stable isotope, so this crystal is radioactive.", "Its gap is called direct or indirect in the zone of the magnetic cell, which is twice as large as the crystal's primitive cell and folds its bands. r²SCAN puts the filled 5f levels of plutonium too high and the empty ones too low, so the real gap may be much wider than r²SCAN's, as it was by 1.5 to 2 eV in our tests of three dioxides.", "The formation energy isn't corrected for spin–orbit coupling.", "With spin–orbit coupling a gap in r²SCAN is usually too narrow, so it needn't be nearer the real one than the gap without.", "Its values with spin–orbit coupling are our DFT code's without it, plus the changes that VASP finds in r²SCAN, since our DFT code can't add it with our PAW files that hold 4f electrons in the core.", "r²SCAN can choose the wrong magnetic order, or give one to a crystal that really has none."], "values": {"formation_energy_eV_per_atom": -2.745, "energy_above_hull_meV_per_atom": 0, "band_gap_eV": 2.12, "gap_is_direct": false, "least_direct_gap_eV": 2.15, "density_g_per_cm3": 6.32, "volume_Å3_per_atom": 15.27, "magnetic_order_without_4f_moments": "antiferromagnetic", "kind_of_order_is_decided_in_this_method": true, "net_moment_without_4f_moments_μB_per_formula_unit": 0.0, "band_gap_with_spin_orbit_eV": 1.62, "dimensions_of_bonding": 3, "is_polar": false, "nearest_neighbours_Å": {"Pu–O": 2.0, "Dy–O": 2.24, "K–O": 3.0}, "neighbours": {"K": "12 O at 3.00 Å [KO₁₂ cuboctahedron]", "Dy": "6 O at 2.24 Å [DyO₆ octahedron]", "Pu": "6 O at 2.00 Å [PuO₆ octahedron]", "O": "1 Pu at 2.00 Å, 1 Dy at 2.24 Å and 4 K at 3.00 Å"}, "shortest_distances_of_other_pairs_Å": {"K–Dy": 3.67, "K–Pu": 3.67}, "lowest_mixture_of_other_formulas": [{"formula": "K2PuO4", "space_group": "I4/mmm", "share_of_atoms": 0.583, "formation_energy_eV_per_atom": -2.475, "structure_is_from": "the Materials Project"}, {"formula": "Dy6PuO12", "space_group": "R-3", "share_of_atoms": 0.317, "formation_energy_eV_per_atom": -3.722, "structure_is_from": "Alexandria"}, {"formula": "KO2", "space_group": "P2_1/c", "share_of_atoms": 0.1, "formation_energy_eV_per_atom": -0.941, "structure_is_from": "the Materials Project"}], "energy_above_that_mixture_meV_per_atom": -29}, "structure": {"cell": {"a": 8.484}, "sites": [["K", "8c", 0.25, 0.25, 0.25], ["Dy", "4a", 0, 0, 0], ["Pu", "4b", 0.5, 0.5, 0.5], ["O", "24e", 0.2641, 0, 0]], "relaxed_in": "r²SCAN", "before_relaxation": {"source": "a calculated one from the Alexandria database", "space_group": "Fm-3m", "cell": {"a": 8.575}, "sites": [["K", "8c", 0.25, 0.25, 0.25], ["Dy", "4a", 0, 0, 0], ["Pu", "4b", 0.5, 0.5, 0.5], ["O", "24e", 0.2641, 0, 0]]}}, "notes_on_the_results": {"notes": ["Through its 6 O, Dy shares corners with 6 Pu. Through its 6 O, Pu shares corners with 6 Dy. That count leaves out K.", "The formation energy is relative to bcc K, hcp Dy (taken without spin, though weak 5d moments would lower that metal by about 20 meV per atom in r²SCAN with 4f frozen), distorted δ-Pu (not its usual form, antiferromagnetic in r²SCAN, unlike the real metal) and O₂ molecules.", "In VASP's r²SCAN, the gap with spin–orbit coupling is 1.63 eV, against 2.13 eV without it. Its band edges weren't searched for again with spin–orbit coupling, so its gap with that may be too wide."]}, "run_times": {"relaxation_and_ground_state": ["The learned potential PET-OMat, first guess at the structure, which DFT may not use (10 atoms): 7 s on 4 vCPUs (AMD EPYC).", "Our DFT code, r²SCAN single point, 8 runs: from 4 s (10 atoms, 4×4×4 k-mesh, light settings) to 40 s (20 atoms, 32 k-points, spin-polarised, light settings) on 4 vCPUs (Intel Xeon), summing to 3.0 min.", "Our DFT code, r²SCAN single point, 3 runs (20 atoms, spin-polarised): from 13 s to 16 s (both of those: 32 k-points, light settings) on 16 vCPUs, summing to 43 s.", "Our DFT code, r²SCAN relaxation (10 atoms, 4×4×4 k-mesh, spin-polarised, 3 steps): 24 s on 4 vCPUs (Intel Xeon).", "Our DFT code, r²SCAN single point with band energies, 3 runs (20 atoms, 256 k-points, spin-polarised): from 17 s (bands at 15 k-points) to 21 s (bands at 53 k-points) on 16 vCPUs (AMD EPYC), summing to 58 s."]}}